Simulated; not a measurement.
{"formula": "HoAuSn", "space_group": "P6_3mc", "property": "Bader charges", "method": {"name": "r²SCAN, with Bader's analysis of the density", "program": "our DFT code", "known_error": "In our tests on ten compounds of lanthanides with 4f in the core, our DFT code's charge on the lanthanide was 0.03 to 0.08 e higher than VASP's, and no other element's differed by more."}, "notes": ["A Bader charge is not an oxidation state: in a salt it's usually smaller, and in an alloy it also counts how the atoms share the space.", "Our own script averages the atoms' charges, and gives any maximum of the density on a bond between two like atoms of a non-metal or metalloid to those atoms.", "Electrons between the atoms, as in an electride, count as an atom's unless the density has a maximum there.", "The values leave out spin–orbit coupling.", "The remaining notes are on the crystal's structure and ground state.", "A real form can lie above another if it is made at high pressure or temperature. DFT can also misrank two forms, as r²SCAN puts rutile above anatase, and hcp Co above bcc.", "Ho is calculated as trivalent, with its 4f electrons held in the core, so their moment and levels are left out. Its PAW file is pslibrary's, regenerated with an added f projector that was set by agreement with VASP.", "The ground state's values with spin–orbit coupling are our DFT code's without it, plus the changes that VASP finds in r²SCAN, since our DFT code can't add it with our PAW files that hold 4f electrons in the core."], "values": {"mean_charges_e": {"Ho": 1.62, "Au": -1.36, "Sn": -0.26}, "mean_basin_volumes_Å3": {"Ho": 17.1, "Au": 27.3, "Sn": 25.2}}, "structure": {"cell": {"a": 4.649, "c": 7.432}, "sites": [["Ho", "2a", 0, 0, 0], ["Au", "2b", "1/3", "2/3", 0.1664], ["Sn", "2b", "1/3", "2/3", 0.7733]], "relaxed_in": "r²SCAN", "starting_structure": "a calculated one from the Materials Project"}, "ground_state": {"method": "r²SCAN", "program": "our DFT code", "energy_above_hull_meV_per_atom": 64, "magnetic_order_without_4f_moments": "none"}, "notes_on_the_results": {"notes": ["The remaining notes are on the crystal's structure and ground state.", "The crystal lies 64 meV per atom above another structure of this formula, a measured one (COD 1510180) in space group F-43m."]}, "run_times": {"this_property": ["Our DFT code, r²SCAN single point with Bader charges (6 atoms, 847 k-points): 22 s on 4 vCPUs (AMD EPYC)."]}}